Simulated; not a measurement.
{"formula": "CaWSbO6", "space_group": "C2/c", "property": "phonon spectrum", "method": {"name": "harmonic phonons by finite displacements in r²SCAN+U", "program": "Our DFT code for the forces and phonopy 4.13 for the interpolation, with our own scripts for the force constants and sums", "known_error": "In our tests of r²SCAN, 11 of 136 crystals with a measured structure had an imaginary mode, and in 7 crystals whose lowest mode was at 20i to 73i cm⁻¹, VASP's lay within 9 cm⁻¹ of it."}, "notes": ["The force constants are from frozen waves at 6 distinct wavevectors, on a superlattice that is at least 10 Å across.", "The LO–TO splitting is from Born charges and ε∞ found by perturbation theory in our DFT code with PBEsol+U, on the crystal as relaxed in PBEsol+U, with a U of 6.2 eV on W, so the longitudinal modes and the highest frequency are less sure than the rest.", "The optical frequencies at Γ are without the shift of the longitudinal modes.", "The zone's boundary is listed only where a wave doubles the cell.", "The dispersion's lines are in the reciprocal axes of the conventional cell, and run from Γ up to the wave that doubles the primitive cell. A point with * is interpolated, which is least sure for the lowest branches, and can make a real mode imaginary. At ζ = 0 the longitudinal modes have their shift for that direction.", "A negative frequency is an imaginary one.", "Wavevectors q are in the reciprocal axes of the conventional cell. After ≡ comes the shortest equivalent one.", "The values leave out spin–orbit coupling.", "The remaining notes are on the crystal's structure and ground state.", "The gap in r²SCAN+U may be too narrow, but a U on Mo or W can also open a gap in a crystal that is really a metal.", "The magnetic orders were compared without spin–orbit coupling, which is strong on W, and can change which is lowest.", "r²SCAN+U can choose the wrong magnetic order, or give one to a crystal that really has none.", "A U can give moments to a compound with one d electron that really has none, as it does the metal SrVO₃, and VO₂, whose ions really pair.", "With a U, an order of the d orbitals can distort a crystal far more than it really does."], "caution": "Some of these results are doubtful; see the notes after them.", "structure": {"cell": {"a": 5.225, "b": 9.323, "c": 9.883, "beta": 90.68}, "sites": [["Ca", "4a", 0, 0, 0], ["W", "4e", 0, 0.3355, 0.25], ["Sb", "4e", 0, 0.662, 0.25], ["O", "8f", 0.1256, 0.4966, 0.1405], ["O", "8f", 0.1848, 0.1818, 0.1416], ["O", "8f", 0.1886, 0.1883, 0.6435]], "relaxed_in": "r²SCAN+U (U = 3 eV on W)", "starting_structure": "a calculated one from the Alexandria database"}, "values": {"has_imaginary_modes": true, "most_imaginary_frequency_cm-1": -88, "most_imaginary_at": "q = (1/2, 1/2, 0)", "highest_frequency_cm-1": 731, "optical_frequencies_at_gamma_cm-1": [62, 63, 84, 99, 107, 160, 164, 174, 184, 185, 188, 195, 216, 224, 230, 237, 257, 257, 270, 273, 277, 290, 298, 305, 311, 315, 328, 406, 426, 470, 472, 498, 506, 512, 519, 525, 530, 533, 540, 547, 547, 583, 631, 634, 636, 642, 652, 655, 690, 712, 715], "highest_longitudinal_frequency_at_gamma_cm-1": 721, "frequencies_at_zone_boundary_cm-1": {"q = (1/2, 1/2, 0)": [-88, -32, 54, 71, 72, 100, 105, 122, 144, 158, 168, 173, 178, 190, 193, 200, 208, 208, 215, 217, 245, 251, 257, 271, 277, 292, 310, 314, 357, 378, 433, 440, 474, 478, 502, 507, 517, 521, 531, 535, 537, 556, 578, 594, 610, 619, 628, 638, 647, 659, 661, 679, 722, 726], "q = (1/2, 1/2, 1/2)": [-74, -60, 61, 73, 78, 88, 107, 121, 151, 156, 164, 176, 180, 186, 196, 197, 201, 202, 218, 224, 246, 250, 258, 271, 280, 285, 310, 314, 368, 369, 431, 441, 477, 478, 504, 506, 518, 522, 534, 536, 537, 543, 579, 588, 619, 619, 633, 637, 651, 653, 663, 676, 721, 726], "q = (0, 0, 1/2)": [40, 40, 43, 43, 63, 63, 103, 103, 168, 168, 177, 177, 199, 199, 211, 211, 228, 228, 244, 244, 270, 270, 275, 275, 300, 300, 308, 308, 321, 321, 416, 416, 472, 472, 501, 501, 520, 520, 532, 532, 539, 539, 546, 546, 633, 633, 639, 639, 652, 652, 691, 691, 713, 713], "q = (1, 0, 0) ≡ (0, 1, 0)": [60, 65, 73, 85, 90, 110, 133, 147, 153, 155, 165, 166, 171, 175, 187, 202, 208, 218, 240, 244, 247, 260, 272, 274, 281, 291, 323, 330, 370, 379, 398, 399, 466, 469, 495, 496, 517, 530, 537, 551, 551, 561, 587, 591, 605, 620, 622, 637, 638, 654, 662, 672, 718, 722], "q = (1, 0, 1/2) ≡ (0, 1, 1/2)": [68, 68, 76, 76, 96, 96, 143, 143, 158, 158, 162, 162, 171, 171, 193, 193, 213, 213, 246, 246, 255, 255, 271, 271, 285, 285, 326, 326, 377, 377, 396, 396, 468, 468, 496, 496, 526, 526, 538, 538, 561, 561, 583, 583, 612, 612, 636, 636, 642, 642, 668, 668, 720, 720]}, "dispersion_cm-1": {"(ζ, 0, 0)": {"ζ = 0": [0, 0, 0, 62, 63, 84, 102, 107, 162, 164, 174, 184, 187, 195, 198, 216, 224, 230, 237, 257, 257, 270, 277, 279, 290, 305, 311, 315, 328, 339, 406, 426, 472, 487, 498, 506, 518, 525, 530, 533, 540, 545, 547, 579, 631, 634, 636, 642, 650, 652, 690, 712, 713, 715], "ζ = 1/2*": [-74, -65, 59, 71, 110, 110, 111, 126, 134, 147, 151, 166, 181, 191, 194, 196, 205, 210, 218, 223, 224, 257, 269, 286, 289, 292, 296, 299, 361, 379, 441, 449, 470, 474, 503, 504, 507, 517, 529, 533, 547, 548, 580, 589, 604, 626, 630, 643, 647, 651, 671, 677, 721, 728], "ζ = 7/12*": [-79, -61, 62, 78, 106, 108, 121, 134, 146, 149, 154, 165, 181, 192, 193, 201, 205, 205, 210, 219, 229, 258, 264, 286, 286, 290, 295, 299, 365, 382, 442, 445, 469, 472, 501, 508, 508, 513, 531, 533, 546, 553, 582, 587, 608, 620, 630, 642, 645, 650, 672, 674, 723, 727], "ζ = 1": [60, 65, 73, 85, 90, 110, 133, 147, 153, 155, 165, 166, 171, 175, 187, 202, 208, 218, 240, 244, 247, 260, 272, 274, 281, 291, 323, 330, 370, 379, 398, 399, 466, 469, 495, 496, 517, 530, 537, 551, 551, 561, 587, 591, 605, 620, 622, 637, 638, 654, 662, 672, 718, 722]}, "(0, ζ, 0)": {"ζ = 0": [0, 0, 0, 62, 63, 84, 99, 107, 160, 164, 184, 185, 188, 192, 196, 216, 224, 237, 243, 257, 258, 270, 273, 277, 293, 298, 305, 315, 328, 344, 426, 441, 470, 472, 506, 512, 519, 522, 525, 530, 540, 547, 547, 583, 621, 631, 635, 642, 652, 655, 670, 690, 712, 718], "ζ = 1/2*": [45, 53, 63, 79, 97, 98, 102, 104, 163, 164, 174, 174, 177, 184, 196, 202, 209, 226, 241, 251, 257, 267, 268, 278, 286, 297, 311, 323, 359, 367, 413, 420, 465, 466, 508, 509, 514, 529, 531, 536, 546, 558, 560, 578, 620, 625, 639, 641, 646, 655, 664, 675, 716, 720], "ζ = 1": [60, 65, 73, 85, 90, 110, 133, 147, 153, 155, 165, 166, 171, 175, 187, 202, 208, 218, 240, 244, 247, 260, 272, 274, 281, 291, 323, 330, 370, 379, 398, 399, 466, 469, 495, 496, 517, 530, 537, 551, 551, 561, 587, 591, 605, 620, 622, 637, 638, 654, 662, 672, 718, 722]}, "(0, 0, ζ)": {"ζ = 0": [0, 0, 0, 62, 63, 84, 102, 107, 162, 164, 174, 184, 186, 195, 216, 223, 224, 230, 237, 257, 270, 273, 277, 277, 290, 300, 305, 311, 315, 328, 406, 426, 472, 472, 498, 506, 514, 525, 530, 533, 537, 540, 547, 547, 631, 634, 636, 642, 650, 652, 686, 690, 712, 715], "ζ = 1/4*": [21, 22, 34, 56, 57, 80, 102, 105, 164, 167, 173, 183, 189, 199, 212, 220, 227, 229, 237, 255, 267, 273, 276, 276, 295, 301, 305, 312, 315, 326, 409, 423, 472, 472, 499, 505, 516, 523, 531, 533, 538, 540, 546, 547, 632, 634, 637, 641, 651, 652, 688, 691, 713, 714], "ζ = 1/2": [40, 40, 43, 43, 63, 63, 103, 103, 168, 168, 177, 177, 199, 199, 211, 211, 228, 228, 244, 244, 270, 270, 275, 275, 300, 300, 308, 308, 321, 321, 416, 416, 472, 472, 501, 501, 520, 520, 532, 532, 539, 539, 546, 546, 633, 633, 639, 639, 652, 652, 691, 691, 713, 713]}}, "density_of_states": {"bin_width_cm-1": 40, "percent_of_modes": [1, 5, 5, 5, 10, 9, 8, 7, 1, 3, 3, 4, 6, 9, 4, 7, 7, 2, 2], "percent_imaginary": 1.6}, "mean_frequency_cm-1": null, "zero_point_energy_meV_per_atom": null, "vibrational_entropy_J_per_K_mol_atoms": null, "isochoric_heat_capacity_J_per_K_mol_atoms": null}, "ground_state": {"method": "r²SCAN+U", "program": "our DFT code", "energy_above_hull_meV_per_atom": 125, "magnetic_order": "antiferromagnetic"}, "notes_on_the_results": {"notes": ["There are imaginary modes at 2 of the 6 wavevectors that were calculated. The lowest calculated mode is 88i cm⁻¹ at q = (1/2, 1/2, 0). It has 38% of its kinetic energy on O, 37% on Sb and 19% on W. O moves furthest. So the crystal would distort at 0 K, unless zero-point motion prevents it. Heat can make such a structure stable, which harmonic phonons can't show.", "The sums over the modes don't count as values, since they need every mode to be real. With every imaginary mode, which is 1.6% of all, taken as a real one of the same size, the sums over the zone give a mean frequency of 364 cm⁻¹, a zero-point energy of 67.8 meV per atom, and at 298 K an entropy of 20.1 and a heat capacity of 18.8 J/(K·mol of atoms). The lowest gap in the spectrum runs from 386 to 396 cm⁻¹.", "The forces are those of its calculated antiferromagnetic order at 0 K.", "Its d or f orbitals are ordered, and how its modes split depends on which of their states the search found.", "The remaining notes are on the crystal's structure and ground state.", "The crystal's relaxation began in space group P-31c with 18 atoms in the primitive cell, and didn't keep that symmetry."]}, "run_times": {"this_property": ["Our DFT code, r²SCAN+U single point, 134 runs (spin-polarised): from 29 s (36 atoms, 64 k-points) to 4.3 min (72 atoms, 32 k-points) on 16 vCPUs, summing to 4.4 h.", "Our DFT code, PBEsol+U single point, 2 runs (36 atoms, 24 k-points, spin-polarised): 41 to 63 s each on 4 vCPUs (Intel Xeon).", "Our DFT code, PBEsol+U single point (36 atoms, 90 k-points, spin-polarised): 27 s on 16 vCPUs (Intel Xeon).", "Our DFT code, PBEsol+U search for the lowest filling of the orbitals (36 atoms, 6 k-points, spin-polarised, light settings): 3.8 min on 4 vCPUs (Intel Xeon).", "Our DFT code, PBEsol+U relaxation (36 atoms, 24 k-points, spin-polarised, 10 steps): 71 s on 16 vCPUs (Intel Xeon).", "Our DFT code, PBEsol+U single point with band energies, 3 runs (36 atoms, 90 k-points, spin-polarised): from 40 s (bands at 34 k-points) to 65 s (bands at 75 k-points) on 16 vCPUs (Intel Xeon), summing to 2.5 min.", "Our DFT code, PBEsol+U DFPT permittivity and Born charges with their ground state (36 atoms, 45 k-points, further k-points of its own for the field's response, spin-polarised): 3.6 min on 16 vCPUs (Intel Xeon).", "phonopy, phonon spectrum and thermal properties from given force constants (18 atoms): 8 s on 4 vCPUs (AMD EPYC).", "phonopy, phonon density of states from given force constants (18 atoms): 4 s on 4 vCPUs (AMD EPYC).", "phonopy, phonon dispersion from given force constants (18 atoms): 2 s on 4 vCPUs (AMD EPYC).", "Together these used 73 vCPU-hours."]}}